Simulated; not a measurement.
{"formula": "NiSi3P4", "space_group": "I-42m", "property": "Seebeck coefficient against doping and temperature", "of": {"carriers": "electrons"}, "method": {"name": "Boltzmann equation at a constant relaxation time, on r²SCAN's bands with spin–orbit coupling", "program": "The DFT code and BoltzTraP2 26.3.1", "known_error": "In our tests on 18 doped crystals with gaps under 1 eV in r²SCAN, it missed 76 measured coefficients by 24 μV/K in the median, and nine in ten by under 100."}, "notes": ["BoltzTraP2 interpolated the bands from 408 k-points that symmetry leaves distinct, and misses further points near the edges by about 1 meV.", "Each mass is that of one parabolic band with as many electrons and the same conductivity or Seebeck coefficient. Those are of the electrons alone, and count the undoped crystal's own among them.", "The values without an axis are for grains of all orientations side by side.", "While one sign of carrier conducts, the coefficient depends on how the relaxation time changes with energy, and not on its length. The second set of values has scattering in proportion to the density of states, which in doped crystals missed measurements by more, nearly always falling short, and sometimes had the wrong sign.", "Doping only moves the Fermi level in the static crystal's bands, which is crude at 10²¹ per cm³. Phonon drag and polarons are left out, and whether the crystal can be so doped or so heated isn't calculated."], "caution": "Some of these results are doubtful; see the notes after them.", "structure": {"cell": {"a": 5.17, "c": 10.368}, "sites": [["Ni", "2a", 0, 0, 0], ["Si", "2b", 0, 0, 0.5], ["Si", "4d", 0, 0.5, 0.25], ["P", "8i", 0.2412, 0.2412, 0.1186]], "relaxed_in": "r²SCAN", "starting_structure": "a measured one from the Crystallography Open Database"}, "values": {"net_doping_per_cm3": [1e+18, 1e+19, 1e+20, 1e+21], "seebeck_coefficient_microvolt_per_K": {"300 K": [-517, -322, -151, -52], "600 K": [-114, -401, -244, -99], "900 K": [-3, -119, -287, -140]}, "seebeck_coefficient_with_scattering_by_density_of_states_microvolt_per_K": {"300 K": [-456, -260, -90, -27], "600 K": [-84, -325, -170, -56], "900 K": [-29, -113, -213, -85]}, "seebeck_coefficient_by_axis_microvolt_per_K": {"a": {"300 K": [-506, -311, -139, -51], "600 K": [-159, -394, -233, -98], "900 K": [-23, -135, -281, -139]}, "c": {"300 K": [-639, -439, -226, -54], "600 K": [39, -433, -288, -103], "900 K": [58, -66, -307, -145]}}, "conductivity_over_relaxation_time_1e18_per_ohm_m_s": {"300 K": [0.056, 0.56, 5.4, 46], "600 K": [0.18, 0.55, 5.1, 46], "900 K": [1.4, 1.5, 5.0, 45]}, "conductivity_over_relaxation_time_by_axis_1e18_per_ohm_m_s": {"a": {"300 K": [0.078, 0.77, 7.0, 52], "600 K": [0.21, 0.68, 6.2, 51], "900 K": [1.6, 1.7, 5.9, 51]}, "c": {"300 K": [0.013, 0.14, 2.2, 35], "600 K": [0.12, 0.28, 2.9, 34], "900 K": [1.0, 1.0, 3.3, 33]}}, "undoped_seebeck_coefficient_microvolt_per_K": {"300 K": 135, "600 K": 46, "900 K": 11}, "undoped_seebeck_coefficient_with_scattering_by_density_of_states_microvolt_per_K": {"300 K": 233, "600 K": 47, "900 K": -19}, "undoped_seebeck_coefficient_by_axis_microvolt_per_K": {"a": {"300 K": -27, "600 K": -4, "900 K": -9}, "c": {"300 K": 648, "600 K": 197, "900 K": 71}}, "undoped_conductivity_over_relaxation_time_1e18_per_ohm_m_s": {"300 K": 0.00085, "600 K": 0.17, "900 K": 1.4}, "undoped_conductivity_over_relaxation_time_by_axis_1e18_per_ohm_m_s": {"a": {"300 K": 0.00097, "600 K": 0.19, "900 K": 1.6}, "c": {"300 K": 0.00062, "600 K": 0.13, "900 K": 1.0}}, "undoped_carriers_of_each_sign_per_cm3": {"300 K": 6300000000000000.0, "600 K": 1.5e+18, "900 K": 1.4e+19}, "fermi_level_above_the_conduction_band_bottom_eV": {"300 K": [-0.09, -0.03, 0.05, 0.23], "600 K": [-0.2, -0.12, 0.01, 0.22], "900 K": [-0.21, -0.19, -0.05, 0.2]}, "conductivity_mass_in_electron_masses": {"300 K": [0.5, 0.5, 0.52, 0.61], "600 K": [0.54, 0.54, 0.55, 0.62], "900 K": [0.58, 0.58, 0.58, 0.63]}, "seebeck_mass_in_electron_masses": {"300 K": [1.2, 1.2, 1.3, 1.7], "600 K": [1.4, 1.4, 1.5, 1.8], "900 K": [1.6, 1.6, 1.6, 1.9]}, "highest_power_factor_over_relaxation_time_1e10_W_per_m_K2_s": {"300 K": 14, "600 K": 45, "900 K": 89}, "doping_at_that_power_factor_per_cm3": {"300 K": 3e+20, "600 K": 9e+20, "900 K": 1e+21}, "seebeck_coefficient_at_that_power_factor_microvolt_per_K": {"300 K": -96, "600 K": -105, "900 K": -140}, "with_a_coefficient_of_at_least_100_microvolt_per_K": {"highest_power_factor_over_relaxation_time_1e10_W_per_m_K2_s": {"300 K": 14}, "doping_at_that_power_factor_per_cm3": {"300 K": 3e+20}, "seebeck_coefficient_at_that_power_factor_microvolt_per_K": {"300 K": -101}}, "gap_of_these_bands_eV": 0.43}, "ground_state": {"method": "r²SCAN", "program": "dft", "energy_above_hull_meV_per_atom": 0, "magnetic_order": "none"}, "notes_on_the_results": {"notes": ["The undoped crystal's own electrons and holes change the coefficient by 10 μV/K or more up to 10¹⁹ per cm³ at 600 K and up to 10²⁰ at 900 K, and the second set's often at heavier doping and lower temperature too. Those values hang on the gap, and on giving electrons and holes the same relaxation time. r²SCAN usually makes a gap too narrow. HSE06 gives these bands a gap of 0.90 eV.", "The bands have a gap of 0.43 eV, against a gap of 0.44 eV without spin–orbit coupling.", "Within 0.3 eV of their bottom, the conduction bands have minima at the zone-boundary point k = (0, 0, 1) (one valley), at the zone-boundary point k = (0, 0, 1) (one valley, 0.10 eV higher) and at the zone-boundary point k = (0, 0, 1) (one valley, 0.12 eV higher). Here k is in the reciprocal axes of the conventional cell. Valleys with a barrier of under 15 meV between them count as one.", "The undoped values hang on the gap, and the coefficient above all on the assumption that electrons and holes have the same relaxation time. At 900 K the two sets disagree even in its sign, so the bands alone don't settle it. At 300 K they hold only for a perfect crystal, since a real one's defects can outnumber so few carriers.", "The highest power factor is sought among the dopings of 10¹⁷ to 10²¹ per cm³ that give the coefficient the carriers' own sign, and leave the Fermi level within 0.5 eV of the gap. At 900 K it is still rising at one of those limits. At 300 K its coefficient is under 100 μV/K in size, so the carriers' own conduction of heat would leave a poor thermoelectric.", "The remaining notes are on the crystal's structure and ground state.", "In r²SCAN, a gap as narrow as this crystal's is often half the real one, or less."]}, "run_times": {"this_property": ["r²SCAN+SOC single point with band energies, 4 runs (8 atoms, 128 k-points): from 9 s (bands at 30 k-points) to 31 s (bands at 248 k-points) on 16 vCPUs (AMD EPYC), summing to 68 s.", "BoltzTraP2, band interpolation and Boltzmann transport (8 atoms, 16 bands, 408 irreducible k-points): 17 s on 4 vCPUs (AMD EPYC).", "BoltzTraP2, band interpolation and search for valleys (8 atoms, 16 bands, 408 irreducible k-points): 19 s on 4 vCPUs (AMD EPYC).", "Together these used 21 vCPU-minutes."]}}